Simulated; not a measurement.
{"formula": "MnGaRuO6", "space_group": "P4_2nm", "property": "magnetic ground state among collinear orders", "method": {"name": "r²SCAN+U (U = 1.7 eV on Mn)", "program": "dft", "known_error": "On oxides and halides with a U in our tests, it told rightly whether a magnet has a net moment or is an antiferromagnet in 158 of 184, missed measured ordered moments by 0.3 μB on average, and gave an order to 10 of 11 that really have none. Its competing phases and elements may have used any of our builds. Put on one zero, their energies agreed within 0.13 meV per atom in nine of ten, but about one magnetic run in fifty ended in another state."}, "notes": ["The moments are spins alone, and a site's is that within a sphere whose radius is about 0.4 of its atom's shortest bond. That holds only a third to three quarters of a 4d or 5d ion's spin.", "A label such as O1 counts that element's sites, in the structure's order.", "The polarisation is averaged over about 0.1 eV, and is negative since it favours the spin of the negative moments.", "Moments that are too large can reverse the polarisation's sign, as they do in iron."], "caution": "Some of these results are doubtful; see the notes after them.", "values": {"magnetic_order": "ferrimagnetic", "kind_of_order_is_decided_in_this_method": true, "net_moment_μB_per_formula_unit": 0.02, "magnetisation_T": 0.003, "site_moments_μB": {"Mn": 2.55, "Ru": -1.5, "O1": -0.15, "O2": -0.08, "O3": -0.16}, "list_of_orders": [{"order": "the ground state's order (spins opposed in all of the Mn–Ru pairs at 2.96 Å, all at 3.51 Å and none of the Mn–Mn pairs at 4.51 Å)", "energy_meV_per_magnetic_atom": -68}, {"order": "spins opposed in none of the Mn–Ru pairs at 2.96 Å, all at 3.51 Å and none of the Mn–Mn pairs at 4.51 Å", "energy_meV_per_magnetic_atom": -56}, {"order": "spins opposed in all of the Mn–Ru pairs at 2.96 Å, half at 3.51 Å and all of the Mn–Mn pairs at 4.51 Å", "energy_meV_per_magnetic_atom": -53}, {"order": "parallel spins", "energy_meV_per_magnetic_atom": 0}]}, "structure": {"cell": {"a": 4.499, "c": 8.863}, "sites": [["Mn", "2a", 0, 0, 0], ["Ga", "2a", 0, 0, 0.3307], ["Ru", "2a", 0, 0, 0.664], ["O", "4c", 0.1902, 0.1902, 0.8351], ["O", "4c", 0.1928, 0.1928, 0.1614], ["O", "4c", 0.2003, 0.2003, 0.5001]], "relaxed_in": "r²SCAN+U (U = 1.7 eV on Mn)", "starting_structure": "a calculated one from the Alexandria database"}, "ground_state": {"method": "r²SCAN+U", "program": "dft", "energy_above_hull_meV_per_atom": 9}, "notes_on_the_results": {"notes": ["By their coarse meshes of k-points, the list's energies can be several meV off.", "Spins are opposed in all of the Mn–Ru pairs at 2.98 Å and in all at 3.50 Å.", "This is the lowest state found from 21 collinear starts. The list's distances and energies, per Mn or Ru atom, are from rougher runs with fewer k-points, on the structure relaxed from parallel spins. With the two compared states relaxed and with the full k-points, this state lies 71 meV per Mn or Ru atom below parallel spins. The list leaves out further states, from −48 up.", "The electrons with a U may settle in several states, and this is the lowest that a search found in this cell.", "The spin of the negative moments has a gap of 1.62 eV, with the Fermi level within 0.05 eV of its lower edge.", "The crystal comes out as a metal with its U, which suits insulators: a U favours moments, and an order of charges or orbitals that would open a gap can be missed.", "The ground state leaves out spin–orbit coupling, which is strong on Ru, and can change or remove the moments, and with them the order and any gap."]}}